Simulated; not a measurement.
{"formula": "Sc2SbTe", "space_group": "P6_3/mmc", "property": "surface energy and work function", "of": {"face": "(0 0 0 1)", "termination": "half a plane of Te, with Sc at 1.81 Å beneath it as cut"}, "method": {"name": "r²SCAN+rVV10 on a slab", "program": "dft", "known_error": "In our r²SCAN tests, work functions were 0.2 eV too low on average and up to 0.7 (37 faces of 16 crystals), and five elements' mean surface energies within 21% of measurement; compounds' are untested."}, "notes": ["The surface stress is rough: in our test on one face of a metal, it went from 0.8 to 1.9 N/m with the mesh and the thickness.", "The cut leaves half of one plane on each side, and a face that ends in a whole plane can have very different values.", "The cut breaks 20.3 Sc–Te (2.99 Å) and 6.8 Sc–Sc (3.62 Å) bonds per nm², for the two new faces together.", "The slab is bare and stoichiometric. A learned potential (PET-OMat) chose its cut and starting positions, from which r²SCAN+rVV10 relaxed it. A reconstruction may have been missed, and no other thickness was tried.", "The values leave out spin–orbit coupling."], "caution": "The crystal's structure or ground state is in some doubt; see the notes after the results.", "structure": {"cell": {"a": 4.134, "c": 13.643}, "sites": [["Sc", "4f", "1/3", "2/3", 0.6175], ["Sb", "2a", 0, 0, 0], ["Te", "2c", "1/3", "2/3", 0.25]], "relaxed_in": "r²SCAN+rVV10", "starting_structure": "a calculated one, made by putting other elements into a structure from the Materials Project or the Crystallography Open Database and relaxing it with the learned potential PET-OMat", "slab": {"atoms": 16, "thickness_A": 13.6, "surface_cell": {"a": 4.13, "b": 7.16, "gamma": 90.0}}}, "values": {"surface_energy_J_per_m2": 1.14, "work_function_eV": 4.38, "tensile_surface_stress_averaged_over_directions_N_per_m": -0.1, "outer_atoms_move_out_from_slab_middle_A": {"Te": 0.01}}, "ground_state": {"method": "r²SCAN+rVV10", "program": "dft", "energy_above_hull_meV_per_atom": 0, "magnetic_order": "none"}, "notes_on_the_results": {"notes": ["The remaining notes are on the crystal's structure and ground state.", "Learned potentials relaxed some other structures of this formula and put them higher, and DFT didn't calculate them, so one may still be lower."]}, "run_times": {"this_property": ["The learned potential PET-OMat, first guess at the structure, which DFT may not use (8 atoms): 9 s on 4 vCPUs (Intel Xeon).", "The learned potential PET-OMat, screening and relaxations of candidate slabs, 3 runs (at most 112 atoms): from 35 s (1 face) to 2.7 min (13 faces) on 16 vCPUs, summing to 4.0 min.", "r²SCAN+rVV10 relaxation in a fixed cell (24 atoms, 27 k-points, cell with vacuum, 5 steps): 63 s on 4 vCPUs (AMD EPYC 9R45).", "r²SCAN+rVV10 single point, 3 runs: from 76 s (8 atoms, 1,064 k-points) to 1.9 min (24 atoms, 56 k-points, cell with vacuum) on 4 vCPUs, summing to 4.9 min.", "r²SCAN+rVV10 relaxation in a fixed cell, 3 runs (cell with vacuum): from 28 s (16 atoms, 54 k-points, 5 steps) to 69 s (24 atoms, 27 k-points, 4 steps) on 16 vCPUs (AMD EPYC), summing to 2.7 min.", "r²SCAN+rVV10 single point, 5 runs: from 29 s (16 atoms, 560 k-points) to 1.8 min (48 atoms, 28 k-points, cell with vacuum) on 16 vCPUs (AMD EPYC), summing to 4.8 min.", "Together these used 3.5 vCPU-hours.", "These runs were for 4 cuts of its faces together."]}}